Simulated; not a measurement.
{"formula": "CaTi2Rh3", "space_group": "P4/mmm", "property": "Bader charges", "method": {"name": "r²SCAN, with Bader's analysis of the density", "program": "our DFT code", "known_error": "In our tests on over 100 crystals, our DFT code's and VASP's mean charges of an element differed by 0.01 e in the median, and by about 0.3 e at most, in perchlorates, where our DFT code's match a calculation with all the electrons."}, "notes": ["Sites are numbered by element in the order of the structure's list, and are given only where an element's atoms differ by 0.05 e or more.", "A Bader charge is not an oxidation state: in a salt it's usually smaller, and in an alloy it also counts how the atoms share the space.", "Our own script averages the atoms' charges, and gives any maximum of the density on a bond between two like atoms of a non-metal or metalloid to those atoms.", "Electrons between the atoms, as in an electride, count as an atom's unless the density has a maximum there."], "values": {"mean_charges_e": {"Ca": 1.26, "Ti": 1.5, "Rh": -1.42}, "charges_of_unlike_sites_e": {"Rh1": -1.31, "Rh2": -1.48}, "mean_basin_volumes_Å3": {"Ca": 13.4, "Ti": 9.3, "Rh": 22.4}}, "structure": {"cell": {"a": 3.089, "c": 10.41}, "sites": [["Ca", "1a", 0, 0, 0], ["Ti", "2g", 0, 0, 0.3429], ["Rh", "1d", 0.5, 0.5, 0.5], ["Rh", "2h", 0.5, 0.5, 0.2154]], "relaxed_in": "r²SCAN", "starting_structure": "a calculated one from the Alexandria database"}, "ground_state": {"method": "r²SCAN", "program": "our DFT code", "energy_above_hull_meV_per_atom": 0, "magnetic_order": "none"}, "run_times": {"this_property": ["Our DFT code, r²SCAN single point with Bader charges (6 atoms, 864 k-points): 17 s on 4 vCPUs (AMD EPYC)."]}}